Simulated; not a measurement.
{"formula": "Li3P", "space_group": "P6_3/mmc", "property": "point defect", "of": {"defect": "S on P's site"}, "method": {"name": "r²SCAN supercell at one k-point, searched from several starting structures in PBEsol, corrected for its size, and set against HSE06's band edges", "program": "VASP 6.6.1, with our DFT code for the band edges and the permittivity, and pydefect 0.10.1 for the correction"}, "notes": ["Charges from +1 to −1 were calculated, in a supercell of 64 atoms whose images lie 10.5 Å apart. There, at one mean-value k-point, away from Γ, VASP relaxed ten defect structures with PBEsol, and then, with r²SCAN, the best at each charge that the defect held. A relaxation stops, often at its first step in the second functional, once it is predicted to gain under 4 meV more in the first or 8 meV in the second, and that gain is counted. One that runs out of steps may have up to 50 meV left. The size correction (after Kumagai and Oba) uses a static permittivity of 10.9 to 11.0 by axis.", "Aligned by the mean electrostatic potential, HSE06's valence-band top lies 0.32 eV below r²SCAN's, and its conduction-band bottom 0.13 eV below r²SCAN's, whose gap is 1.11 eV with the supercell's settings. Unless it is said below, a deep level stays put while those edges move, so its depth changes by that edge's shift.", "Only the nearest neighbours are listed, so longer bonds may be left out."], "caution": "Some of these results are doubtful; see the notes after them.", "structure": {"cell": {"a": 4.229, "c": 7.557}, "sites": [["Li", "2b", 0, 0, 0.25], ["Li", "4f", "1/3", "2/3", 0.5843], ["P", "2c", "1/3", "2/3", 0.25]], "relaxed_in": "r²SCAN", "starting_structure": "a measured one from the Crystallography Open Database"}, "values": {"host_band_gap_eV": 1.3, "stable_charges": [1, 0], "transition_levels": [{"charges": "+1/0", "above_valence_band_eV": 1.27, "below_conduction_band_eV": 0.04, "kind": "shallow donor"}], "formation_energy_with_fermi_level_at_valence_band_top_eV": {"+1": -0.95, "0": 0.31}, "formation_energy_with_fermi_level_in_mid_gap_eV": -0.3, "growth_for_these_energies": {"favours_the_defect": "most", "chemical_potentials_from_elements_at_0_K_eV": {"S": -4.53, "P": -3.19}, "in_equilibrium_with": ["elemental Li", "solid Li₂S from the Materials Project"]}}, "ground_state": {"method": "r²SCAN", "program": "our DFT code", "energy_above_hull_meV_per_atom": 0, "magnetic_order": "none"}, "notes_on_the_results": {"notes": ["The level (+1/0) is shallow: no deeper state of its electron was found by a search that began in PBEsol, and a hydrogen-like model with a calculated band mass of 0.32 free-electron masses binds it by roughly 0.036 eV.", "At a charge of +1, it has 11 Li at 2.42 to 2.89 Å, where P had 11 Li at 2.44 to 2.74 Å.", "At a charge of −1 the extra electrons spread widely from each of the search's usual starting structures that settled in PBEsol, whose conduction band lies too low. So four distorted starting structures were relaxed again at a k-point where that band lies 0.78 eV higher. None gave a settled structure with those electrons localised in the gap. A DX centre isn't ruled out.", "With the Fermi level less than 0.95 eV above the valence-band top its energy is below zero, so it would form until it had pushed the Fermi level back.", "The remaining notes are on the crystal's structure and ground state.", "Learned potentials relaxed some other structures of this formula and put them higher, and DFT didn't calculate them, so one may still be lower.", "At its size, the gap in r²SCAN is typically 20 to 40% too narrow, by our tests, and can be under half the real one."], "on_the_method": {"known_error": "Twenty donors' levels were 0.15 eV from measured ones on average, but the seven deeper than 0.1 eV were 0.4 off and the worst 1.4; formation energies were 0.5 eV off for Schottky and Frenkel pairs, nearly all in halides, and a like calculation of neutral oxygen vacancies was 0.8 eV off."}}, "run_times": {"this_property": ["Our DFT code, r²SCAN single point (8 atoms, 108 k-points): 4 s on 4 vCPUs (Intel Xeon).", "Our DFT code, HSE06 single point with band energies (8 atoms, 196 k-points, bands at 2 k-points): 25 s on 16 vCPUs (Intel Xeon).", "Our DFT code, r²SCAN single point with band energies (8 atoms, 196 k-points, bands at 4 k-points): 6 s on 4 vCPUs (Intel Xeon).", "Our DFT code, r²SCAN DFPT Γ-point phonons, permittivity and Born charges with their ground state (8 atoms, 196 k-points, further k-points of its own for the field's response): 17 s on 16 vCPUs (Intel Xeon).", "pydefect, finite-size charge corrections, 9 runs: 2 to 3 s each on 4 vCPUs (AMD EPYC), summing to 19 s.", "Its runs, timed or not, include those on the perfect crystal, and any on an element, but not those behind its hull of competing phases."]}}